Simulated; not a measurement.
{"formula": "Ta4MnCo", "space_group": "I422", "property": "magnetocrystalline anisotropy and orbital moments", "method": {"name": "r²SCAN with spin–orbit coupling, in the projected form, by second variation, summed by tetrahedra", "program": "dft", "known_error": "On 20 ferromagnetic metals in our tests, given their measured structures and orders, it had the measured easy direction for 16 and the anisotropy constant within a factor of two for 10, but another order can reverse its sign. r²SCAN has no unique form for spins that can tilt. On 60 random magnets with small cells, in the DFT code but with smearing, older PAW data and coarser k-meshes, the spin–orbit part in its multicollinear form, which we trust less, differed from the projected form's by a median of 21%, and had the other sign for 6. In the projected form, second variation came within 10% of self-consistent runs for 56 of the 58 of those that had both."}, "notes": ["With so heavy an element, second variation can be a third off a self-consistent result.", "The anisotropy is for 0 K, and includes the dipolar energy. We haven't tested the orbital moments against measurements.", "The remaining notes are on the crystal's structure and ground state.", "r²SCAN puts the magnetic metals Cr, Fe and Co too low in energy beside many of their compounds, so one that has been made can seem unstable, most of all where that element is among its competing phases.", "r²SCAN can give a metal moments that are too large, or that the real one lacks, and can choose the wrong order."], "structure": {"cell": {"a": 6.18, "c": 4.965}, "sites": [["Ta", "8j", 0.3392, 0.8392, 0.25], ["Mn", "2a", 0, 0, 0], ["Co", "2b", 0, 0, 0.5]], "relaxed_in": "r²SCAN", "starting_structure": "a calculated one from the Alexandria database"}, "values": {"anisotropy_constant_MJ_per_m3": -20.3, "anisotropy_energy_meV_per_magnetic_atom": -6.0, "easy_plane_at_right_angles_to": "c", "direction_is_clear_of_the_k_point_error": true, "field_that_turns_it_out_of_the_plane_T": 220, "spin_magnetisation_T": 0.24, "orbital_moments_μB": {"spins along c": {"Ta": -0.021, "Mn": -0.024, "Co": 0.065}, "spins along a": {"Ta": -0.016, "Mn": -0.034, "Co": 0.056}}}, "ground_state": {"method": "r²SCAN", "program": "dft", "energy_above_hull_meV_per_atom": 81, "magnetic_order": "ferromagnetic"}, "notes_on_the_results": {"notes": ["Spin–orbit coupling is added to the collinear state by second variation. In r²SCAN the spin moments within atomic spheres are Ta −0.12, Mn 2.17, Co 0.55 μB. The magnetic atoms are taken to be those of Mn and Co.", "The spins lie in the plane at right angles to c. Along c they cost 6.02 meV per magnetic atom more, so K = −20.34 MJ/m³, to within about 1.20 from the k-points and how they are summed.", "In meV per magnetic atom, the energy along a less that along c is made of −5.32 from spin–orbit coupling in second variation with smearing, −0.71 from removing the smearing and +0.01 from the dipolar fields between the atoms (without a sample's shape). Half the change in each element's spin–orbit energy is Ta −4.23, Mn −0.37, Co −0.11. That splits what two elements cause together equally between them, and would add up to the first part if second order were exact.", "Orbital moments are means over a site's atoms, projected on orthogonalised (Löwdin) atomic orbitals, in second variation, and positive where parallel to the atom's spin.", "As a magnet it has no easy axis, and so no magnetic hardness.", "The dipolar part is summed over the spin density of the run without spin–orbit coupling. It leaves out each atom's field on itself, taking an atom to be all the points that lie nearest to it.", "In its projected form, r²SCAN sees the spin density only along the direction that is being tested, so a tilt of the spins away from that direction has no exchange field.", "The finest k-mesh has 9,720 points. The directions' energies are summed on it by tetrahedra, which have no smearing but converge more slowly with the k-mesh. The density, the spin and orbital moments and the elements' shares have a Gaussian smearing of 0.1 eV. The PAW data and the cutoff, of 561 eV, are the defaults of the DFT code."]}, "run_times": {"this_property": ["r²SCAN single point (6 atoms, 360 k-points, spin-polarised): 21 s on 4 vCPUs (Intel Xeon).", "NumPy and SciPy, dipolar sum over the spin density: 3 s on 4 vCPUs (Intel Xeon).", "r²SCAN single point with force-theorem magnetic anisotropy, continued from the converged state, 2 runs (6 atoms, 360 k-points, spin-polarised): 3.5 min (2,880-point k-mesh for the non-self-consistent bands) and 7.5 min (9,720-point k-mesh for the non-self-consistent bands) on 4 vCPUs (Intel Xeon).", "Together these used 46 vCPU-minutes."]}}